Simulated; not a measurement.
{"series": "The ions of IrCl₂₋ₙBrₙ, in the gas", "what_changes": "the number of Cl ligands that Br replaces, n", "about": "These values are gathered from the members' own records, and the series may have further members that aren't given here. A pair of members is compared in the methods that have both. The methods disagree on it if two put it in opposite orders, each by more than any stated margin, and it's otherwise too close to tell if one is within that margin. Signs are counted likewise. A percentage is null where the mean size is within the margin. Agreement between methods doesn't show that they're right.", "quantities": [{"quantity": "the vertical ionisation energy, in eV", "methods_and_checks": ["Single points in PySCF, in a triple-zeta basis with diffuse functions (quadruple zeta for CCSD(T)), on ωB97X-D3(BJ) structures, with a shared spin–orbit shift and, unless the value is vertical, zero-point energy. A member may never have been made. The check that follows covers only the members that are marked as within it. On 24 measured vertical ionisation energies of transition metals' compounds (d⁰ and d¹⁰ halides and oxides, metallocenes and two carbonyls), ωB97M-V is off by a mean of 0.22 eV (2.3%), which passes the limit of 5% that was set beforehand, as do its trends."], "members": [{"member": "IrCl2", "ωB97M-V": 10.1, "PBE0-D3(BJ)": 9.8, "r²SCAN-D4": 9.73, "B2GP-PLYP-D3(BJ)": 9.91, "CCSD(T)": 10.0}, {"member": "IrClBr", "ωB97M-V": 9.93, "PBE0-D3(BJ)": 9.61, "r²SCAN-D4": 9.55, "B2GP-PLYP-D3(BJ)": 9.69, "CCSD(T)": 9.81}, {"member": "IrBr2", "ωB97M-V": 9.79, "PBE0-D3(BJ)": 9.44, "r²SCAN-D4": 9.38, "B2GP-PLYP-D3(BJ)": 9.51, "CCSD(T)": 9.65}], "agreement": {"margin": 0.05, "all methods": {"on_each_member's_sign": {"agree": 3, "disagree": 0}, "on_each_pair's_order": {"agree": 3, "disagree": 0}}, "PBE0-D3(BJ) against ωB97M-V": {"on_each_member's_sign": {"agree": 3, "disagree": 0}, "on_each_pair's_order": {"agree": 3, "disagree": 0}, "mean_difference": -0.323, "mean_absolute_difference_as_percent_of_the_mean_size": 3.3, "mean_absolute_difference_in_changes_between_members_as_percent_of_their_mean_size": 16.1}, "r²SCAN-D4 against ωB97M-V": {"on_each_member's_sign": {"agree": 3, "disagree": 0}, "on_each_pair's_order": {"agree": 3, "disagree": 0}, "mean_difference": -0.387, "mean_absolute_difference_as_percent_of_the_mean_size": 3.9, "mean_absolute_difference_in_changes_between_members_as_percent_of_their_mean_size": 12.9}, "B2GP-PLYP-D3(BJ) against ωB97M-V": {"on_each_member's_sign": {"agree": 3, "disagree": 0}, "on_each_pair's_order": {"agree": 3, "disagree": 0}, "mean_difference": -0.237, "mean_absolute_difference_as_percent_of_the_mean_size": 2.4, "mean_absolute_difference_in_changes_between_members_as_percent_of_their_mean_size": 29.0}, "CCSD(T) against ωB97M-V": {"on_each_member's_sign": {"agree": 3, "disagree": 0}, "on_each_pair's_order": {"agree": 3, "disagree": 0}, "mean_difference": -0.12, "mean_absolute_difference_as_percent_of_the_mean_size": 1.2, "mean_absolute_difference_in_changes_between_members_as_percent_of_their_mean_size": 12.9}}}, {"quantity": "the adiabatic ionisation energy, in eV", "methods_and_checks": ["Single points in PySCF, in a triple-zeta basis with diffuse functions (quadruple zeta for CCSD(T)), on ωB97X-D3(BJ) structures, with a shared spin–orbit shift and, unless the value is vertical, zero-point energy. A member may never have been made. Each ion has the lowest form that any start reached. Other isomers weren't searched for, and may lie lower. The check that follows covers only the members that are marked as within it. On 23 measured adiabatic ionisation energies of transition metals' compounds (small oxides, carbonyls, Cp compounds and three monofluorides), ωB97M-V is off by a mean of 0.22 eV (2.9%), which passes the limit of 5% that was set beforehand, as do its trends."], "members": [{"member": "IrCl2", "ωB97M-V": 10.08, "PBE0-D3(BJ)": 9.77, "r²SCAN-D4": 9.72, "B2GP-PLYP-D3(BJ)": 9.89, "CCSD(T)": 9.98}, {"member": "IrClBr", "note": "The triplet of IrClBr⁺ lies too close to its quintet to be sure of its spin.", "ωB97M-V": 9.91, "PBE0-D3(BJ)": 9.59, "r²SCAN-D4": 9.54, "B2GP-PLYP-D3(BJ)": 9.68, "CCSD(T)": 9.8}, {"member": "IrBr2", "note": "The triplet of IrBr2⁺ lies too close to its quintet to be sure of its spin.", "ωB97M-V": 9.76, "PBE0-D3(BJ)": 9.44, "r²SCAN-D4": 9.38, "B2GP-PLYP-D3(BJ)": 9.51, "CCSD(T)": 9.66}], "agreement": {"margin": 0.05, "all methods": {"on_each_member's_sign": {"agree": 3, "disagree": 0}, "on_each_pair's_order": {"agree": 3, "disagree": 0}}, "PBE0-D3(BJ) against ωB97M-V": {"on_each_member's_sign": {"agree": 3, "disagree": 0}, "on_each_pair's_order": {"agree": 3, "disagree": 0}, "mean_difference": -0.317, "mean_absolute_difference_as_percent_of_the_mean_size": 3.2, "mean_absolute_difference_in_changes_between_members_as_percent_of_their_mean_size": 3.1}, "r²SCAN-D4 against ωB97M-V": {"on_each_member's_sign": {"agree": 3, "disagree": 0}, "on_each_pair's_order": {"agree": 3, "disagree": 0}, "mean_difference": -0.37, "mean_absolute_difference_as_percent_of_the_mean_size": 3.7, "mean_absolute_difference_in_changes_between_members_as_percent_of_their_mean_size": 6.2}, "B2GP-PLYP-D3(BJ) against ωB97M-V": {"on_each_member's_sign": {"agree": 3, "disagree": 0}, "on_each_pair's_order": {"agree": 3, "disagree": 0}, "mean_difference": -0.223, "mean_absolute_difference_as_percent_of_the_mean_size": 2.3, "mean_absolute_difference_in_changes_between_members_as_percent_of_their_mean_size": 18.8}, "CCSD(T) against ωB97M-V": {"on_each_member's_sign": {"agree": 3, "disagree": 0}, "on_each_pair's_order": {"agree": 3, "disagree": 0}, "mean_difference": -0.103, "mean_absolute_difference_as_percent_of_the_mean_size": 1.0, "mean_absolute_difference_in_changes_between_members_as_percent_of_their_mean_size": 3.1}}}, {"quantity": "the adiabatic electron affinity, in eV", "methods_and_checks": ["Single points in PySCF, in a triple-zeta basis with diffuse functions (quadruple zeta for CCSD(T)), on ωB97X-D3(BJ) structures, with a shared spin–orbit shift and, unless the value is vertical, zero-point energy. A member may never have been made. Each ion has the lowest form that any start reached. Other isomers weren't searched for, and may lie lower. The check that follows covers only the members that are marked as within it. On 36 measured adiabatic electron affinities of transition metals' compounds (mostly oxides and carbonyls, with only two halides), ωB97M-V is off by a mean of 0.20 eV (9.8%), which passes the limit of 12% that was set beforehand, as do its trends."], "members": [{"member": "IrCl2", "ωB97M-V": 3.04, "PBE0-D3(BJ)": 2.94, "r²SCAN-D4": 2.88, "B2GP-PLYP-D3(BJ)": 3.06, "CCSD(T)": 3.06}, {"member": "IrClBr", "ωB97M-V": 3.11, "PBE0-D3(BJ)": 2.99, "r²SCAN-D4": 2.92, "B2GP-PLYP-D3(BJ)": 3.11, "CCSD(T)": 3.12}, {"member": "IrBr2", "ωB97M-V": 3.18, "PBE0-D3(BJ)": 3.03, "r²SCAN-D4": 2.96, "B2GP-PLYP-D3(BJ)": 3.16, "CCSD(T)": 3.17}], "agreement": {"margin": 0.05, "all methods": {"on_each_member's_sign": {"agree": 3, "disagree": 0}, "on_each_pair's_order": {"agree": 1, "disagree": 0, "too_close_to_tell": 2}}, "PBE0-D3(BJ) against ωB97M-V": {"on_each_member's_sign": {"agree": 3, "disagree": 0}, "on_each_pair's_order": {"agree": 1, "disagree": 0, "too_close_to_tell": 2}, "mean_difference": -0.123, "mean_absolute_difference_as_percent_of_the_mean_size": 4.0, "mean_absolute_difference_in_changes_between_members_as_percent_of_their_mean_size": 35.7}, "r²SCAN-D4 against ωB97M-V": {"on_each_member's_sign": {"agree": 3, "disagree": 0}, "on_each_pair's_order": {"agree": 1, "disagree": 0, "too_close_to_tell": 2}, "mean_difference": -0.19, "mean_absolute_difference_as_percent_of_the_mean_size": 6.1, "mean_absolute_difference_in_changes_between_members_as_percent_of_their_mean_size": 42.9}, "B2GP-PLYP-D3(BJ) against ωB97M-V": {"on_each_member's_sign": {"agree": 3, "disagree": 0}, "on_each_pair's_order": {"agree": 1, "disagree": 0, "too_close_to_tell": 2}, "mean_difference": 0.0, "mean_absolute_difference_as_percent_of_the_mean_size": 0.4, "mean_absolute_difference_in_changes_between_members_as_percent_of_their_mean_size": 28.6}, "CCSD(T) against ωB97M-V": {"on_each_member's_sign": {"agree": 3, "disagree": 0}, "on_each_pair's_order": {"agree": 2, "disagree": 0, "too_close_to_tell": 1}, "mean_difference": 0.00667, "mean_absolute_difference_as_percent_of_the_mean_size": 0.4, "mean_absolute_difference_in_changes_between_members_as_percent_of_their_mean_size": 21.4}}}, {"quantity": "the peak of the total cross section for ionisation by electrons, in Å²", "methods_and_checks": ["The binary-encounter-Bethe (BEB) model, on PySCF's Hartree–Fock orbitals with its threshold moved to DFT's ionisation energy, or on G₀W₀'s levels from ωB97X-D3(BJ). Both have core potentials beyond Ne. On 1 measured peak cross section of a transition metal's compound, BEB on Hartree–Fock's levels is off by 0.30 Å² (2.0%), but that is too few to judge."], "members": [{"member": "IrCl2", "BEB on Hartree–Fock's levels": 10.7, "BEB on G₀W₀'s levels": 12.7}, {"member": "IrClBr", "BEB on Hartree–Fock's levels": 11.5, "BEB on G₀W₀'s levels": 13.5}, {"member": "IrBr2", "BEB on Hartree–Fock's levels": 12.4, "BEB on G₀W₀'s levels": 14.5}], "agreement": {"BEB on G₀W₀'s levels against BEB on Hartree–Fock's levels": {"on_each_member's_sign": {"agree": 3, "disagree": 0}, "on_each_pair's_order": {"agree": 3, "disagree": 0}, "mean_difference": 2.03, "mean_absolute_difference_as_percent_of_the_mean_size": 17.6, "mean_absolute_difference_in_changes_between_members_as_percent_of_their_mean_size": 5.9}}}, {"quantity": "the mean static electronic polarisability, in Å³", "methods_and_checks": ["ωB97M-V without its VV10 term, in PySCF, with all electrons in x2c-TZVPPall and diffuse functions. The polarisability is the electronic part alone, from the dipole in small static fields. The check that follows covers only the members that are marked as within it. On 16 measured polarisabilities (of hydrides, halides, three metallocenes and OsO4), ωB97M-V is off by a mean of 0.31 Å³ (3.6%), which passes the limit of 6% that was set beforehand, as do its trends."], "members": [{"member": "IrCl2", "ωB97M-V": 10.2}, {"member": "IrClBr", "ωB97M-V": 11.5}, {"member": "IrBr2", "ωB97M-V": 13.0}]}]}